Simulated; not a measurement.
{"formula": "CeAg2S3", "space_group": "Cmmm", "property": "electric field gradients and quadrupole couplings", "method": {"name": "r²SCAN", "program": "dft", "known_error": "In our tests on 74 crystals, 83 quadrupole couplings of various elements lay typically 10% from the measured ones, and within 25% four times in five, though small ones can be far off."}, "notes": ["The gradients are for atoms at rest. Vzz is the tensor's principal value of largest size. A coupling is the size of eQVzz/h, for the isotope's tabulated quadrupole moment Q (Stone, IAEA, INDC(NDS)-0833, 2021). A site's number counts its element's sites in the structure's order.", "Spin–orbit coupling is left out, which can move the gradients at and beside Ce. In our tests it moved some heavy elements' by next to nothing, and Bi's in Bi₂Se₃ by over half.", "The remaining notes are on the crystal's structure and ground state.", "r²SCAN leaves the 4f electron of trivalent Ce at the Fermi level, which can make an insulator a metal. A partly filled 4f shell has several states in r²SCAN, and a calculation can end in one that is up to 0.1 eV per atom above the lowest.", "r²SCAN puts Cu's and Ag's filled d levels too high, so such a compound's gap is typically 0.6 to 1.1 eV too narrow, and can close."], "caution": "Some of these results are doubtful; see the notes after them.", "values": {"sites": {"Ag": {"Vzz_1e21_V_per_m2": -3.38, "asymmetry": 0.35}, "Ce": {"Vzz_1e21_V_per_m2": null}, "S1": {"Vzz_1e21_V_per_m2": -5.99, "asymmetry": 0.59, "Vzz_axis": "along a (towards a neighbouring Ce)", "isotope": "33S", "quadrupole_coupling_size_MHz": 10.1, "highest_NQR_line_MHz": 5.31}, "S2": {"Vzz_1e21_V_per_m2": -4.85, "asymmetry": 0.89, "Vzz_axis": "along c", "isotope": "33S", "quadrupole_coupling_size_MHz": 8.14, "highest_NQR_line_MHz": 4.57}}}, "structure": {"cell": {"a": 5.507, "b": 11.962, "c": 4.19}, "sites": [["Ag", "4i", 0, 0.1357, 0], ["Ce", "2c", 0.5, 0, 0.5], ["S", "2d", 0, 0, 0.5], ["S", "4i", 0, 0.3514, 0]], "relaxed_in": "r²SCAN", "starting_structure": "a calculated one, made by putting other elements into a structure from the Materials Project or the Crystallography Open Database and relaxing it with the learned potential PET-OMat"}, "ground_state": {"method": "r²SCAN", "program": "dft", "energy_above_hull_meV_per_atom": 25, "magnetic_order": "none"}, "notes_on_the_results": {"notes": ["In 10²¹ V/m², Vzz comes out as −7.42 (asymmetry 0.37) at Ce. That isn't given as a value, since the f shell may be partly filled, and this calculation can't be relied on for which of its orbitals are filled.", "By Löwdin's projections, S1's p orbital along the axis of Vzz holds 1.57 electrons, and the two across it 1.62 each on average; S2's p orbital along the axis of Vzz holds 1.60 electrons, and the two across it 1.57 each on average. These counts move charge from anions to cations, so they compare only between sites with like neighbours, and to about 0.03 electron. In our tests an imbalance of under 0.2 electron followed the gradient poorly.", "Where the asymmetry is near 1, Vzz's sign and axis say little."]}, "run_times": {"this_property": ["r²SCAN single point with electric field gradients (6 atoms, 648 k-points): 37 s on 4 vCPUs (Intel Xeon).", "r²SCAN single point (6 atoms, 648 k-points): 39 s on 4 vCPUs (Intel Xeon).", "Together these used 5.1 vCPU-minutes."]}}